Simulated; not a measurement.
{"formula": "FeCu3", "space_group": "P-6m2", "property": "magnetic ground state among collinear orders", "method": {"name": "r²SCAN", "program": "dft", "known_error": "On metals of V to Ni other than oxides and halides in our tests, it told rightly whether a magnet has a net moment or is an antiferromagnet in 82 of 96, made strong magnets' net moments 14% too large on average, and gave moments to 13 of 22 that have no magnetic order. Its competing phases and elements may have used any of our builds. Put on one zero, their energies agreed within 0.13 meV per atom in nine of ten, but about one magnetic run in fifty ended in another state."}, "notes": ["The moments are spins alone, and a site's is that within a sphere whose radius is about 0.4 of its atom's shortest bond.", "Moments that are too large can reverse the polarisation's sign, as they do in iron.", "r²SCAN puts the magnetic metals Cr, Fe and Co too low in energy beside many of their compounds, so one that has been made can seem unstable, most of all where that element is among its competing phases.", "In our tests r²SCAN made most magnetic metals' net moments too large, a few by over half. A weak moment can be several times too large, and even a large one may not be real."], "caution": "Some of these results are doubtful; see the notes after them.", "structure": {"cell": {"a": 2.528, "c": 8.409}, "sites": [["Fe", "1a", 0, 0, 0], ["Cu", "1b", 0, 0, 0.5], ["Cu", "2h", "1/3", "2/3", 0.2526]], "relaxed_in": "r²SCAN", "starting_structure": "a calculated one from the Alexandria database"}, "values": {"magnetic_order": "ferromagnetic", "kind_of_order_is_decided_in_this_method": true, "net_moment_μB_per_formula_unit": 2.86, "magnetisation_T": 0.72, "site_moments_μB": {"Fe": 2.92}, "spin_polarisation_at_fermi_level_percent": -28, "list_of_orders": [{"order": "parallel spins", "energy_meV_per_magnetic_atom": 0}, {"order": "spins opposed in none of the Fe–Fe pairs at 2.53 Å and all at 8.42 Å", "energy_meV_per_magnetic_atom": 13.6}, {"order": "spins opposed in 1/3 of the Fe–Fe pairs at 2.53 Å and none at 8.42 Å", "energy_meV_per_magnetic_atom": 84}, {"order": "spins opposed in 1/3 of the Fe–Fe pairs at 2.53 Å and all at 8.42 Å", "energy_meV_per_magnetic_atom": 95}]}, "ground_state": {"method": "r²SCAN", "program": "dft", "energy_above_hull_meV_per_atom": 95}, "notes_on_the_results": {"notes": ["By their coarse meshes of k-points, the list's energies can be several meV off.", "The polarisation is averaged over about 0.1 eV, and is negative since it favours the minority spin.", "This is the lowest state found from eight collinear starts. The list's distances and energies, per Fe, are from rougher runs with fewer k-points, on the structure relaxed from parallel spins. With the two compared states relaxed and with the full k-points, the best other state lies 8.1 meV per Fe higher. The list leaves out further states, from +226 up."]}}